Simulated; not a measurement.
{"formula": "Dy3TaO7", "space_group": "C222_1", "property": "Raman spectrum", "method": {"name": "harmonic modes at Γ, from force constants, Born charges and Raman tensors by perturbation theory in r²SCAN, with Placzek's formula for a powder's areas at 532 nm and 300 K, off resonance", "program": "Our DFT code, with our own scripts for the modes, their symmetries and their areas", "known_error": "In our tests on 40 insulators, half of 110 measured Raman lines were met within 1.4%, and nine in ten within 7%; the line of largest area was the one that is measured strongest in 8 of 10 crystals (whose spectra we took from memory), and no efficiency was set against a measured one."}, "notes": ["Strongest means of largest area. Widths aren't calculated, and a narrow line may stand taller.", "Only a few kinds of bond are examined in naming a mode's motion, so it may also stretch others.", "Polar modes are given at their transverse frequencies, with only the Raman area that is scattered within about 15 cm⁻¹ of those. Their longitudinal and oblique waves scatter at other frequencies, and are left out of the lines, the total and the shares.", "Our tests of these vibrations against measurement had no crystal with a partly filled 4f shell in the core.", "Stability away from Γ wasn't calculated.", "The values leave out spin–orbit coupling.", "The remaining notes are on the crystal's structure and ground state.", "Dy is calculated as trivalent, with its 4f electrons held in the core, so their moment and levels are left out. Its PAW file is pslibrary's, regenerated with an added f projector that was set by agreement with VASP.", "The gap in r²SCAN is usually too narrow, but the 4f levels that are left out, above all Pr's and Tb's, can really lie inside a wide gap, and make the real one narrower still.", "The ground state's values with spin–orbit coupling are our DFT code's without it, plus the changes that VASP finds in r²SCAN, since our DFT code can't add it with our PAW files that hold 4f electrons in the core."], "structure": {"cell": {"a": 7.511, "b": 10.474, "c": 7.414}, "sites": [["Dy", "4a", 0.0349, 0, 0], ["Dy", "8c", 0.2322, 0.2681, 0.7589], ["Ta", "4a", 0.5019, 0, 0], ["O", "4b", 0, 0.1292, 0.25], ["O", "4b", 0, 0.5685, 0.25], ["O", "4b", 0, 0.861, 0.25], ["O", "8c", 0.1791, 0.3714, 0.0441], ["O", "8c", 0.2054, 0.3773, 0.4759]], "relaxed_in": "r²SCAN", "starting_structure": "a calculated one from the Materials Project"}, "values": {"lines_allowed_by_symmetry": 63, "strongest_line_cm-1": 795, "strongest_line_percent_of_area": 22, "strongest_line_efficiency_1e-9_per_cm_per_sr": 120, "total_efficiency_1e-9_per_cm_per_sr": 550, "lines": [{"frequency_cm-1": 72, "symmetry": "B1", "area_percent_of_strongest": 5, "kinetic_energy_and_motion": "Dy 77%"}, {"frequency_cm-1": 81, "symmetry": "A", "area_percent_of_strongest": 19, "kinetic_energy_and_motion": "Dy 91%"}, {"frequency_cm-1": 83, "symmetry": "B2", "area_percent_of_strongest": "<1", "kinetic_energy_and_motion": "Dy 69%, Ta 23%"}, {"frequency_cm-1": 86, "symmetry": "B3", "area_percent_of_strongest": "<1", "kinetic_energy_and_motion": "Dy 87%"}, {"frequency_cm-1": 92, "symmetry": "B1", "area_percent_of_strongest": 4, "kinetic_energy_and_motion": "Ta 52%, Dy 32%, O 16%"}, {"frequency_cm-1": 94, "symmetry": "A", "area_percent_of_strongest": 28, "kinetic_energy_and_motion": "Dy 78%, Ta 19%"}, {"frequency_cm-1": 102, "symmetry": "B1", "area_percent_of_strongest": "<1", "kinetic_energy_and_motion": "Dy 90%"}, {"frequency_cm-1": 120, "symmetry": "B3", "area_percent_of_strongest": 1, "kinetic_energy_and_motion": "Dy 86%"}, {"frequency_cm-1": 124, "symmetry": "B1", "area_percent_of_strongest": 3, "kinetic_energy_and_motion": "Dy 91%"}, {"frequency_cm-1": 124, "symmetry": "B2", "area_percent_of_strongest": 2, "kinetic_energy_and_motion": "O 50%, Dy 47%"}, {"frequency_cm-1": 129, "symmetry": "B1", "area_percent_of_strongest": 1, "kinetic_energy_and_motion": "Dy 72%, O 18%"}, {"frequency_cm-1": 134, "symmetry": "A", "area_percent_of_strongest": 8, "kinetic_energy_and_motion": "Dy 97%"}, {"frequency_cm-1": 138, "symmetry": "B1", "area_percent_of_strongest": 2, "kinetic_energy_and_motion": "Dy 40%, Ta 34%, O 26%"}, {"frequency_cm-1": 150, "symmetry": "A", "area_percent_of_strongest": 9, "kinetic_energy_and_motion": "Ta 55%, Dy 23%, O 22%"}, {"frequency_cm-1": 158, "symmetry": "B1", "area_percent_of_strongest": 14, "kinetic_energy_and_motion": "Ta 49%, O 36%"}, {"frequency_cm-1": 162, "symmetry": "B2", "area_percent_of_strongest": 2, "kinetic_energy_and_motion": "Dy 92%"}, {"frequency_cm-1": 166, "symmetry": "B3", "area_percent_of_strongest": 2, "kinetic_energy_and_motion": "Dy 51%, Ta 26%, O 23%"}, {"frequency_cm-1": 174, "symmetry": "B3", "area_percent_of_strongest": 2, "kinetic_energy_and_motion": "Dy 86%"}, {"frequency_cm-1": 177, "symmetry": "B2", "area_percent_of_strongest": "<1", "kinetic_energy_and_motion": "Dy 74%, O 23%"}, {"frequency_cm-1": 180, "symmetry": "A", "area_percent_of_strongest": 7, "kinetic_energy_and_motion": "Dy 95%"}, {"frequency_cm-1": 197, "symmetry": "B2", "area_percent_of_strongest": "<1", "kinetic_energy_and_motion": "Dy 55%, Ta 25%, O 20%"}, {"frequency_cm-1": 202, "symmetry": "B2", "area_percent_of_strongest": "<1", "kinetic_energy_and_motion": "Ta 71%, O 22%"}, {"frequency_cm-1": 227, "symmetry": "B2", "area_percent_of_strongest": "<1", "kinetic_energy_and_motion": "Dy 73%, O 19%"}, {"frequency_cm-1": 239, "symmetry": "B1", "area_percent_of_strongest": 7, "kinetic_energy_and_motion": "O 91%"}, {"frequency_cm-1": 251, "symmetry": "B1", "area_percent_of_strongest": 3, "kinetic_energy_and_motion": "O 93%"}, {"frequency_cm-1": 259, "symmetry": "B3", "area_percent_of_strongest": 3, "kinetic_energy_and_motion": "O 88%"}, {"frequency_cm-1": 276, "symmetry": "A", "area_percent_of_strongest": 6, "kinetic_energy_and_motion": "O 87%"}, {"frequency_cm-1": 287, "symmetry": "B1", "area_percent_of_strongest": 19, "kinetic_energy_and_motion": "O 97%"}, {"frequency_cm-1": 289, "symmetry": "B2", "area_percent_of_strongest": 4, "kinetic_energy_and_motion": "O 93%"}, {"frequency_cm-1": 291, "symmetry": "B2", "area_percent_of_strongest": 3, "kinetic_energy_and_motion": "O 88%"}, {"frequency_cm-1": 305, "symmetry": "B1", "area_percent_of_strongest": 1, "kinetic_energy_and_motion": "O 95%"}, {"frequency_cm-1": 307, "symmetry": "B3", "area_percent_of_strongest": 2, "kinetic_energy_and_motion": "O 88%"}, {"frequency_cm-1": 310, "symmetry": "A", "area_percent_of_strongest": 29, "kinetic_energy_and_motion": "O 87%"}, {"frequency_cm-1": 315, "symmetry": "A", "area_percent_of_strongest": 9, "kinetic_energy_and_motion": "O 95%"}, {"frequency_cm-1": 317, "symmetry": "B3", "area_percent_of_strongest": 1, "kinetic_energy_and_motion": "O 88%"}, {"frequency_cm-1": 331, "symmetry": "A", "area_percent_of_strongest": 11, "kinetic_energy_and_motion": "O 94%"}, {"frequency_cm-1": 344, "symmetry": "B3", "area_percent_of_strongest": 1, "kinetic_energy_and_motion": "O 93%"}, {"frequency_cm-1": 361, "symmetry": "B1", "area_percent_of_strongest": 2, "kinetic_energy_and_motion": "O 97%"}, {"frequency_cm-1": 366, "symmetry": "B3", "area_percent_of_strongest": 58, "kinetic_energy_and_motion": "O 100%"}, {"frequency_cm-1": 381, "symmetry": "B2", "area_percent_of_strongest": 3, "kinetic_energy_and_motion": "O 70%, Ta 27%"}, {"frequency_cm-1": 383, "symmetry": "B2", "area_percent_of_strongest": 14, "kinetic_energy_and_motion": "O 98%"}, {"frequency_cm-1": 398, "symmetry": "B3", "area_percent_of_strongest": 11, "kinetic_energy_and_motion": "O 99%"}, {"frequency_cm-1": 402, "symmetry": "B1", "area_percent_of_strongest": 4, "kinetic_energy_and_motion": "O 98%"}, {"frequency_cm-1": 408, "symmetry": "B2", "area_percent_of_strongest": "<1", "kinetic_energy_and_motion": "O 97%"}, {"frequency_cm-1": 427, "symmetry": "A", "area_percent_of_strongest": 24, "kinetic_energy_and_motion": "O 99%"}, {"frequency_cm-1": 434, "symmetry": "B3", "area_percent_of_strongest": "<1", "kinetic_energy_and_motion": "O 94%"}, {"frequency_cm-1": 453, "symmetry": "A", "area_percent_of_strongest": 7, "kinetic_energy_and_motion": "O 100%"}, {"frequency_cm-1": 470, "symmetry": "B1", "area_percent_of_strongest": 1, "kinetic_energy_and_motion": "O 99%"}, {"frequency_cm-1": 475, "symmetry": "B2", "area_percent_of_strongest": 1, "kinetic_energy_and_motion": "O 98%"}, {"frequency_cm-1": 487, "symmetry": "B1", "area_percent_of_strongest": 1, "kinetic_energy_and_motion": "O 100%"}, {"frequency_cm-1": 493, "symmetry": "B3", "area_percent_of_strongest": "<1", "kinetic_energy_and_motion": "O 99%"}, {"frequency_cm-1": 514, "symmetry": "B3", "area_percent_of_strongest": 2, "kinetic_energy_and_motion": "O 99%"}, {"frequency_cm-1": 522, "symmetry": "B1", "area_percent_of_strongest": 3, "kinetic_energy_and_motion": "O 97%; stretches Ta–O"}, {"frequency_cm-1": 542, "symmetry": "A", "area_percent_of_strongest": 6, "kinetic_energy_and_motion": "O 99%"}, {"frequency_cm-1": 564, "symmetry": "A", "area_percent_of_strongest": 11, "kinetic_energy_and_motion": "O 98%; stretches Ta–O"}, {"frequency_cm-1": 579, "symmetry": "B2", "area_percent_of_strongest": "<1", "kinetic_energy_and_motion": "O 97%"}, {"frequency_cm-1": 617, "symmetry": "B3", "area_percent_of_strongest": "<1", "kinetic_energy_and_motion": "O 99%"}, {"frequency_cm-1": 664, "symmetry": "B2", "area_percent_of_strongest": "<1", "kinetic_energy_and_motion": "O 98%; stretches Ta–O"}, {"frequency_cm-1": 673, "symmetry": "B1", "area_percent_of_strongest": "<1", "kinetic_energy_and_motion": "O 99%; stretches Ta–O"}, {"frequency_cm-1": 685, "symmetry": "B3", "area_percent_of_strongest": "<1", "kinetic_energy_and_motion": "O 99%; stretches Ta–O"}, {"frequency_cm-1": 716, "symmetry": "B1", "area_percent_of_strongest": 3, "kinetic_energy_and_motion": "O 99%; stretches Ta–O"}, {"frequency_cm-1": 795, "symmetry": "A", "area_percent_of_strongest": 100, "kinetic_energy_and_motion": "O 100%; stretches Ta–O"}, {"frequency_cm-1": 892, "symmetry": "B3", "area_percent_of_strongest": "<1", "kinetic_energy_and_motion": "O 100%; stretches Ta–O"}], "optical_modes_by_where_symmetry_allows_them": {"Raman": "14A", "Raman and infrared": "18B1 + 15B2 + 16B3"}, "mean_electronic_permittivity": 4.23}, "ground_state": {"method": "r²SCAN", "program": "our DFT code", "energy_above_hull_meV_per_atom": 0, "magnetic_order_without_4f_moments": "none"}, "notes_on_the_results": {"notes": ["In the vibration at 795 cm⁻¹, with the largest move of an atom taken as 0.1 Å, the first-order changes of length include +0.01 to +0.10 Å for Ta–O (1.92 to 2.03 Å long, and changing most at 1.92) and −0.08 to 0.00 Å for Dy–O (2.21 to 2.45 Å long, and changing most at 2.26).", "For the three strongest lines, the sites with at least 15% of the kinetic energy are: O4 (67%) and O5 (32%) in the A line at 795 cm⁻¹; O4 (44%), O5 (34%) and O3 (17%) in the B3 line at 366 cm⁻¹; O4 (48%), O5 (24%) and O2 (15%) in the A line at 310 cm⁻¹. An element's sites are numbered in the structure's order."]}, "run_times": {"this_property": ["Our DFT code, r²SCAN DFPT Γ-point phonons, permittivity and Born charges with their ground state (22 atoms, 36 k-points, 144-point k-mesh for the field's response in a reduced basis): 8.7 min on 16 vCPUs (AMD EPYC).", "Our DFT code, r²SCAN DFPT Raman tensors and χ⁽²⁾ with their ground state (22 atoms, 3×3×3 k-mesh, 4×4×4 k-mesh for the field's response in a reduced basis): 13 min on 16 vCPUs (Intel Xeon).", "Together these used 5.9 vCPU-hours."]}}